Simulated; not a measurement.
{"formula": "Mn3CoSi", "space_group": "P2_13", "property": "magnetic ground state among collinear orders", "method": {"name": "r²SCAN", "program": "dft", "known_error": "On metals of V to Ni other than oxides and halides in our tests, it told rightly whether a magnet has a net moment or is an antiferromagnet in 82 of 96, made strong magnets' net moments 14% too large on average, and gave moments to 13 of 22 that have no magnetic order. Its competing phases and elements may have used any of our builds. Put on one zero, their energies agreed within 0.13 meV per atom in nine of ten, but about one magnetic run in fifty ended in another state."}, "notes": ["The moments are spins alone, and a site's is that within a sphere whose radius is about 0.4 of its atom's shortest bond.", "Moments that are too large can reverse the polarisation's sign, as they do in iron.", "r²SCAN puts the magnetic metals Cr, Fe and Co too low in energy beside many of their compounds, so one that has been made can seem unstable, most of all where that element is among its competing phases.", "In our tests r²SCAN made most magnetic metals' net moments too large, a few by over half. A weak moment can be several times too large, and even a large one may not be real.", "r²SCAN's large moments on Mn made several metals' volumes over 5% too large in our tests."], "caution": "Some of these results are doubtful; see the notes after them.", "values": {"magnetic_order": "ferrimagnetic", "kind_of_order_is_decided_in_this_method": false, "net_moment_μB_per_formula_unit": 3.42, "magnetisation_T": 0.64, "site_moments_μB": {"Mn": [3.33, 3.26, -3.56], "Co": 0.53, "Si": -0.06}, "spin_polarisation_at_fermi_level_percent": -27, "list_of_orders": [{"order": "the ground state's order (spins opposed in 1/3 of the Co–Mn pairs at 2.60 Å, 1/3 at 2.73 Å and none of the Mn–Mn pairs at 3.30 Å)", "energy_meV_per_magnetic_atom": -36}, {"order": "spins opposed in 1/6 of the Co–Mn pairs at 2.60 Å, 1/6 at 2.73 Å and none of the Mn–Mn pairs at 3.30 Å (1.1 μB on Co)", "energy_meV_per_magnetic_atom": -26}, {"order": "spins opposed in 1/6 of the Co–Mn pairs at 2.60 Å, 1/6 at 2.73 Å and 1/3 of the Mn–Mn pairs at 3.30 Å (0.8 to 1.2 μB on Co)", "energy_meV_per_magnetic_atom": -26}, {"order": "spins opposed in all of the Co–Mn pairs at 2.60 Å, none at 2.73 Å and none of the Mn–Mn pairs at 3.30 Å (0.2 μB on only 1/4 of the Co)", "energy_meV_per_magnetic_atom": -3.8}, {"order": "parallel spins (1.3 μB on Co)", "energy_meV_per_magnetic_atom": 0}]}, "structure": {"cell": {"a": 6.279}, "sites": [["Mn", "12b", 0.0448, 0.1231, 0.7976], ["Co", "4a", 0.1826, 0.1826, 0.1826], ["Si", "4a", 0.5656, 0.5656, 0.5656]], "relaxed_in": "r²SCAN", "starting_structure": "a calculated one from the Alexandria database"}, "ground_state": {"method": "r²SCAN", "program": "dft", "energy_above_hull_meV_per_atom": 42}, "notes_on_the_results": {"notes": ["By their coarse meshes of k-points, the list's energies can be several meV off.", "The polarisation is averaged over about 0.1 eV, and is negative since it favours the minority spin.", "The magnetic order is undecided, since the lowest states are too close to rank with confidence. One of them has a net moment of 0.1 μB per formula unit, and the values are for another. Spins are opposed in 1/3 of the Co–Mn pairs at 2.59 Å and in 2/3 of the Mn–Mn pairs at 2.61 Å.", "This is the lowest state found from 68 collinear starts. The list's distances and energies, per Mn or Co atom, are from rougher runs with fewer k-points, on the structure relaxed from parallel spins. With the two compared states relaxed and with the full k-points, this state lies 60 meV per Mn or Co atom below parallel spins. The list leaves out further states, from −24 up.", "By our own fit to the orders' energies, the couplings compete. So a non-collinear order, which this search leaves out, is likely to be lower.", "In its magnetic order, a distortion strains the crystal by up to 1.3% and shifts atoms by up to 0.06 Å, which is averaged out in the structure that is given."]}}